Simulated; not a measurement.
{"formula": "Y4N2S3", "space_group": "Pnnm", "property": "effective masses", "method": {"name": "r²SCAN without spin–orbit coupling or phonons, as the bare bands' conductivity masses, averaged over each edge's carriers at 300 K", "program": "The DFT code and BoltzTraP2 26.3.1", "known_error": "In our tests against HSE06 with spin–orbit coupling, r²SCAN's mean masses were 8% off for the electrons of 12 semiconductors and 13% off for the holes of nine, which were mostly too light."}, "notes": ["A carrier's mass is the harmonic mean over directions.", "The distance to the next band is the least at one k-point, among the states within 0.1 eV of the edge.", "Spin–orbit coupling splits a degenerate valence top, and can make the holes' density-of-states mass lighter.", "Values are capped at 50 mₑ. A heavier mass is only rough, and the interpolation's noise can make it far too light.", "Coordinates of k are in the reciprocal axes of the conventional cell.", "The remaining notes are on the crystal's structure and ground state.", "The gap in r²SCAN is typically 20 to 30% too narrow, by our tests."], "values": {"electron_mass_mₑ": 1.0, "electron_masses_by_direction_mₑ": {"along a": 0.65, "along b": 1.4, "along c": 1.5}, "electron_density_of_states_mass_mₑ": 1.2, "effective_density_of_conduction_states_at_300_K_per_cm3": 3.1e+19, "conduction_bottom_at": "Γ", "distance_to_the_next_conduction_band_eV": 0.0, "hole_mass_mₑ": 1.5, "hole_masses_by_direction_mₑ": {"along c": 0.86, "along a": 1.3, "along b": "over 50"}, "hole_density_of_states_mass_mₑ": 3.0, "effective_density_of_valence_states_at_300_K_per_cm3": 1.3e+20, "valence_top_at": "zone-boundary point k = (0.5, 0.5, 0.5)", "distance_to_the_next_valence_band_eV": 0.0}, "structure": {"cell": {"a": 6.567, "b": 14.654, "c": 3.807}, "sites": [["Y", "4g", 0.213, 0.4366, 0], ["Y", "4g", 0.2849, 0.1552, 0], ["N", "4g", 0.1231, 0.5835, 0], ["S", "2a", 0, 0, 0], ["S", "4g", 0.2974, 0.7972, 0]], "relaxed_in": "r²SCAN", "starting_structure": "a calculated one from the Materials Project"}, "ground_state": {"method": "r²SCAN", "program": "dft", "energy_above_hull_meV_per_atom": 42, "magnetic_order": "none"}, "notes_on_the_results": {"notes": ["Holes, whose edge lies at the zone-boundary point k = (0.5, 0.5, 0.5): 0.86 mₑ along c, 1.30 along a and 130 along b, with a harmonic mean of 1.54. Their density-of-states mass, with all bands and valleys, is 2.98 mₑ. Two bands meet at the edge, to within 5 meV.", "The remaining notes are on the crystal's structure and ground state.", "The crystal lies 42 meV per atom above another structure of this formula, one from the Materials Project in space group C2/m."]}, "run_times": {"this_property": ["r²SCAN single point with band energies, 5 runs (18 atoms, 24 k-points): from 10 s (bands at 42 k-points) to 29 s (bands at 320 k-points) on 16 vCPUs (AMD EPYC), summing to 1.9 min.", "BoltzTraP2, band interpolation and Boltzmann transport (18 atoms, 6 bands, 453 irreducible k-points): 5 s on 4 vCPUs (AMD EPYC).", "Together these used 31 vCPU-minutes."]}}